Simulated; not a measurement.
{"formula": "Li3Mg5SnAs3", "space_group": "R3m", "property": "relaxed structure and formation energy", "method": {"name": "r²SCAN", "program": "dft", "known_error": "On compounds other than oxides and halides in our tests, it missed measured formation enthalpies by 0.06 eV per atom and volumes by 1.6% on average. Its competing phases and elements may have used any of our builds. Put on one zero, their energies agreed within 0.13 meV per atom in nine of ten, but about one magnetic run in fifty ended in another state."}, "notes": ["A learned potential took the relaxation's first steps, and DFT finished it. No distortion of lower symmetry was looked for, except any that an order of spins or orbitals brings, so the crystal may be unstable against one.", "The values with spin–orbit coupling rest on a further run, with no atom moved. All the others leave it out.", "The hull is built from a list of measured and predicted phases of these elements, in the same method. Most of those were relaxed by a learned potential and then loosely by DFT, which in a few left the potential's cell as it was.", "A label such as Li1 counts that element's sites, in the structure's order.", "Our list of phases has no other structure of this formula, so none was compared.", "With spin–orbit coupling a gap in r²SCAN is usually too narrow, so it needn't be nearer the real one than the gap without."], "caution": "Some of these results are doubtful; see the notes after them.", "values": {"formation_energy_eV_per_atom": -0.701, "energy_above_hull_meV_per_atom": 34, "cohesive_energy_eV_per_atom": 2.8, "band_gap_eV": 0.19, "gap_is_direct": false, "least_direct_gap_eV": 0.59, "density_g_per_cm3": 3.16, "volume_Å3_per_atom": 21.25, "magnetic_order": "none", "formation_energy_with_spin_orbit_eV_per_atom": -0.702, "band_gap_with_spin_orbit_eV": 0.06, "least_direct_gap_with_spin_orbit_eV": 0.47, "dimensions_of_bonding": 3, "is_polar": true, "nearest_neighbours_Å": {"Li–As": 2.61, "Mg–As": 2.68, "Mg–Sn": 2.77}, "neighbours": {"Li1 and Li2": "4 As at 2.61 to 2.75 Å [LiAs₄ tetrahedron]", "Li3": "3 As at 2.75 Å and 1 Sn at 2.87 Å [LiAs₃, with angles of 110°]", "Mg1": "1 As at 2.68 Å, 3 Sn at 2.82 Å, 3 Li at 3.15 Å and 3 Mg at 3.32 Å", "Mg2": "3 As at 2.74 Å, 1 Sn at 2.88 Å, 3 Li at 3.14 Å and 3 Mg at 3.22 Å", "Mg3 and Mg5": "4 As at 2.68 to 2.73 Å [MgAs₄ tetrahedron]", "Mg4": "3 Sn at 2.77 Å, 1 As at 2.78 Å and 6 Mg (3 at 3.22 and 3 at 3.32 Å)", "Sn": "7 Mg (3 at 2.77, 3 at 2.82 and 1 at 2.88 Å) and 1 Li at 2.87 Å", "As1 and As3": "4 Li at 2.61 to 2.75 Å and 4 Mg at 2.68 to 2.73 Å [AsLi₄Mg₄ cube]", "As2": "5 Mg (1 at 2.68, 3 at 2.74 and 1 at 2.78 Å) and 3 Li at 2.74 Å [AsMg₅Li₃ cube]"}, "shortest_distances_of_other_pairs_Å": {"Li–Mg": 3.12}, "lowest_mixture_of_other_formulas": [{"formula": "LiMgAs", "space_group": "F-43m", "share_of_atoms": 0.75, "formation_energy_eV_per_atom": -0.894, "structure_is_from": "the Materials Project"}, {"formula": "Mg2Sn", "space_group": "Fm-3m", "share_of_atoms": 0.25, "formation_energy_eV_per_atom": -0.26, "structure_is_from": "the Materials Project"}], "energy_above_that_mixture_meV_per_atom": 34}, "structure": {"cell": {"a": 4.499, "c": 43.648}, "sites": [["Li", "3a", 0, 0, 0], ["Li", "3a", 0, 0, 0.2526], ["Li", "3a", 0, 0, 0.5055], ["Mg", "3a", 0, 0, 0.1313], ["Mg", "3a", 0, 0, 0.3736], ["Mg", "3a", 0, 0, 0.6255], ["Mg", "3a", 0, 0, 0.7507], ["Mg", "3a", 0, 0, 0.8784], ["Sn", "3a", 0, 0, 0.4397], ["As", "3a", 0, 0, 0.1928], ["As", "3a", 0, 0, 0.687], ["As", "3a", 0, 0, 0.9399]], "relaxed_in": "r²SCAN", "before_relaxation": {"source": "a calculated one, made by putting other elements into a structure from the Materials Project or the Crystallography Open Database and relaxing it with the learned potential PET-OMat", "space_group": "R3m", "cell": {"a": 4.523, "c": 43.915}, "sites": [["Li", "3a", 0, 0, 0], ["Li", "3a", 0, 0, 0.253], ["Li", "3a", 0, 0, 0.5066], ["Mg", "3a", 0, 0, 0.1326], ["Mg", "3a", 0, 0, 0.3735], ["Mg", "3a", 0, 0, 0.6254], ["Mg", "3a", 0, 0, 0.7502], ["Mg", "3a", 0, 0, 0.8791], ["Sn", "3a", 0, 0, 0.4404], ["As", "3a", 0, 0, 0.1934], ["As", "3a", 0, 0, 0.6871], ["As", "3a", 0, 0, 0.9403]]}}, "notes_on_the_results": {"notes": ["With a gap as narrow as this crystal's, r²SCAN can put the wrong valley lowest, as it does in Ge.", "Through its 4 As, Li1 shares edges with 6 Mg, and corners with 9 Li (Li–As–Li 109 to 110°) and 7 Mg. Through its 4 As, Li2 shares edges with 6 Mg, and corners with 12 Li (Li–As–Li 109 to 110°) and 4 Mg. Through its 3 As, Li3 shares edges with 3 Mg, and corners with 9 Li (Li–As–Li 109 to 110°) and 6 Mg. Through its 1 to 4 As, each Mg shares edges with 0 to 6 Li, and corners with 3 to 4 Li and 3 to 13 Mg (Mg–As–Mg 71 to 180°). That count leaves out Sn.", "The formation energy is relative to bcc Li, hcp Mg, grey Sn and black As (not its usual form).", "No moments survive from a start with parallel spins.", "The band gap is indirect, from Γ to the zone-boundary point k = (0, 0.5, 1). The least direct gap lies at Γ. Here k is in the reciprocal axes of the conventional cell.", "In r²SCAN, a gap as narrow as this crystal's is often half the real one, or less."]}, "run_times": {"relaxation_and_ground_state": ["The learned potential PET-MAD, first guess at the structure, which DFT may not use (12 atoms): 12 s on 4 vCPUs (Intel Xeon).", "r²SCAN single point, 5 runs (12 atoms): from 7 s (64 k-points, light settings) to 13 s (49 k-points, spin-polarised) on 4 vCPUs (Intel Xeon), summing to 51 s.", "r²SCAN relaxation (12 atoms, 100 k-points, 5 steps): 13 s on 4 vCPUs (AMD EPYC 9R45).", "r²SCAN single point with band energies, 2 runs (12 atoms, 98 k-points): 11 s (bands at 8 k-points) and 24 s (bands at 60 k-points) on 4 vCPUs (Intel Xeon).", "r²SCAN+SOC single point with band energies, 2 runs (12 atoms, 64 k-points): 22 s (with a search for the band edges over many further k-points) and 39 s (bands at 8 k-points) on 4 vCPUs.", "Together these used 11 vCPU-minutes."]}}